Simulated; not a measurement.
{"step": "MoH2(EtCp)2* → MoH2(cyclo[C(CHCH3)CHCHCHCH])(EtCp)* + H*", "covered_by": "NH*, 16 in the cell, or 9.1 a nm²", "abbreviations": {"EtCp": "ethylcyclopentadienyl, C7H9"}, "face": "Mo(110)", "about": "Part of a network of reactions for the thermal atomic layer deposition of Mo on itself. The slab was cut from the crystal at rev-vdW-DF2's lattice (a = 3.149 Å), and is 6.7 Å thick, with its lowest 50% of atoms held. In rev-vdW-DF2's tests of this slab with Cl, CO and an adatom, a finer k-mesh than the energies' moved an energy of adsorption by up to 0.03 eV (1.5%), a wider cell (where the site was the same) by 0.02 eV (0.8%), and more held layers by 0.02 eV (0.9%), where the percentages are of those energies' mean size. ", "method": "Plane-wave PAW DFT in our DFT code. rev-vdW-DF2 made the structures and vibrations, from starts that learned potentials proposed, and r²SCAN+rVV10, optB88-vdW and RPBE are single points on those structures. optB88-vdW is close kin to rev-vdW-DF2, so their agreement shows little. RPBE has no dispersion, so it binds large fragments too weakly, to the slab and to each other. A star marks what is adsorbed. Energies are electronic, with no zero-point energy unless they say so. PET-MAD ran with D3 dispersion. The slab is Mo100, with its lowest 50 atoms held, in a cell of 1.75 nm² by 27.5 Å, with a dipole correction. Its k-mesh is 2×2 shifted for structures and 3×3 for energies, which are extrapolated from a Gaussian smearing of 0.2 eV. Each energy had a search for lower electronic states. rev-vdW-DF2's also tested for a magnet, and the other methods have spin only where it found one. In a bond or a structure the slab's atoms are marked (s) and the layer's (l), and z is from the slab's highest atom under the layer alone. Atoms count as bonded within 1.22 times the sum of their covalent radii plus 0.1 Å, and hollows of different stacking aren't told apart. Wavenumbers are with the slab held still, so by the reduced mass the stretch of a bond to one of its atoms is too low, by up to about half where that atom is much the lighter. The layer is held still too, so the stretch of a heavy atom's bond to one of its light atoms can be several times too low. The layer's copies are spectators, and whatever the equation names is added to them. Every structure has that same count, which stay whole on the slab but are arranged anew, and its energy is taken against the layer alone, as its own search arranged it, which needn't be the lowest way. What is added can squeeze the spectators into the rest of a small cell, which can cost more than on a wide face at this coverage. Only a metal atom that is added, bare or in a complex, may bond to spectators, and not if one of its ligands is their like. Any other bond to one counts as another species, and so as another step. Whether such a layer would form, or last at a process's temperature, isn't tested here. Each reactant and product is at its lowest found, in a cell of its own with the whole layer. But MoH2(EtCp)2* was sought by landing the free molecule, so a lower form may lie behind a barrier. A path may pass through such a form, and the values still count from the given one.", "the_layer_alone_in_rev-vdW-DF2": {"copies_by_their_bonds": {"N to 3 Mo": 11, "N to 4 Mo": 5}}, "search": "The learned potential PET-MAD began 18 scans and 40 guesses with the bonds half made, tried tops in 64 further arrangements of the spectators, and refined the lowest. Another search began from a low pose of MoH2(EtCp)2* that DFT had relaxed. DFT tried only the lowest few paths, and a lower one may exist. Moves between sites, of the spectators too, are taken to be faster than the step.", "known_errors": ["Against 15 barriers of small molecules on Ru, Rh, Ir and NiAl, derived from measurements (three are those of functionals that match molecular beams, one of them RPBE), the mean absolute error was 0.41 eV (46% of the mean size) in rev-vdW-DF2, 0.50 (55%) in r²SCAN+rVV10, 0.35 (39%) in optB88-vdW and 0.16 (18%) in RPBE. On average rev-vdW-DF2 put the 7 from the gas 0.56 eV (77%) too low, the 5 splittings on the surface 0.29 eV (31%) too low and the 3 recombinations 0.28 eV (22%) too high. In rev-vdW-DF2, 29 differences between them of over 0.2 eV (0.87 on average) were 58% off, and 86% had the right sign. So rev-vdW-DF2 missed our pass mark (0.2 eV and 25%, with differences under 50% off and 85% right in sign). RPBE met it. Trends between faces are barely tested. No measured case had a halogen, a precursor or a large ligand, or was on Mo or a silicide.", "In all 26 whole reactions that were checked against tabulated enthalpies (of metal halides, carbonyls and RuO₄), all four methods put the way from the gaseous precursor to the film too far uphill, by a mean 1.6 to 1.9 eV a molecule (47% to 57% of the mean size). Their spread doesn't show this error, and how it's shared among the steps is unknown.", "That check is of clean faces. Among spectators only two values were checked, water's binding among O on Ru and CO's barrier to burning among O on Rh (with 0.44 of a layer, against the measured 0.5), and the mean absolute error was 0.18 eV (20% of the mean size) in rev-vdW-DF2, 0.33 (37%) in r²SCAN+rVV10, 0.18 (21%) in optB88-vdW and 0.27 (30%) in RPBE. These are too few for a pass.", "A lower arrangement may exist. A fragment that is no step's reactant has seldom had such a start.", "Of 161 random states and tops on covered faces, a search twice as long from another seed found one lower by over 0.1 eV for 29 (18%), by 1.12 eV at most, and only a higher one for 25. It found one for 1 of the 2 that had none.", "In 14 random cases with no spin in the narrower cells, VASP's r²SCAN+rVV10 gave the saddles' heights over their two ends within 0.008 eV of this program's on average (1.0% of their mean size), and 0.04 eV at worst."], "outcome": "The top is a saddle that was converged on DFT's forces, with a negative curvature along its mode. DFT relaxations from its two sides gave the structures before and after it. Those could stop at 0.05 eV/Å, so either may be a shelf and no true minimum.", "top_above_the_reactants_eV": {"covered": {"rev-vdW-DF2": 0.5, "r²SCAN+rVV10": 0.53, "optB88-vdW": 0.6}, "clean": {"rev-vdW-DF2": 0.3, "r²SCAN+rVV10": 0.3, "optB88-vdW": 0.35, "RPBE": 0.48}}, "top_above_the_free_molecule_eV": {"covered": {"rev-vdW-DF2": -1.91, "r²SCAN+rVV10": -2.29, "optB88-vdW": -1.69, "RPBE": 1.67, "range": "3.96 eV, 210% of their mean size (0.60 eV without RPBE)", "signs": "differ, but only by RPBE's"}, "clean": {"rev-vdW-DF2": -4.47, "r²SCAN+rVV10": -4.93, "optB88-vdW": -4.24, "RPBE": -1.7}}, "rise_of_the_top_from_the_clean_face_eV": {"rev-vdW-DF2": 2.56, "r²SCAN+rVV10": 2.63, "optB88-vdW": 2.55, "RPBE": 3.37, "range": "0.82 eV, 30% of their mean size (0.08 eV without RPBE)", "signs": "agree"}, "entrance": "PET-MAD pressed the molecule through the layer onto the slab and lifted it off in several ways, and DFT relaxed only the highest point of the lowest one or two, with the height of its centre held and springs that keep its bonds from stretching far, which can raise it. A point whose layer then moved by over 0.8 Å is passed over, so the easiest way in may be lower. It lay 3.6 Å from the slab, and at -0.33 eV against the free molecule in rev-vdW-DF2. So no clear barrier over the gas was seen, but the potential may hide one further in.", "rates": {"about": "By transition-state theory, at kT/h over the highest in free energy of the top and the two sides, with no tunnelling, diffusion or count of equivalent paths. Where two fragments meet, a constant is per site, and is to be multiplied by both coverages. The adsorbate's atoms vibrate harmonically on a rigid slab, with imaginary modes and those under 50 cm⁻¹ raised to that, which understates the entropy of what is loosely bound. They leave out the layer's own vibrations and the entropy of its arrangements. The products apart have no energy here, so no rise to them is counted.", "°C": [200, 300, 400], "forward": {"rev-vdW-DF2_zero_point_change_to_the_top_eV": -0.14, "rev-vdW-DF2_prefactor_over_the_top_at_300_°C_per_s": "1.2e+12", "log10_rate_constant_per_s": {"rev-vdW-DF2": [8.2, 8.9, 9.4], "r²SCAN+rVV10": [7.9, 8.7, 9.2], "optB88-vdW": [7.1, 8.0, 8.7], "RPBE": [5.7, 6.9, 7.7], "range": [2.5, 2.0, 1.7], "range_without_RPBE": [1.1, 0.9, 0.7]}}, "from_the_gas": {"about": "Of an ideal gas that is trapped at every collision, and then either leaves or takes this step, on 15 sites a nm². It assumes a free way to where the path begins, which may be a ready hole in the layer, so the real chance may be orders of magnitude lower.", "collisions_per_site_and_s_at_10_Pa": [4800.0, 4400.0, 4000.0], "log10_chance_per_collision_if_the_way_in_is_free": {"rev-vdW-DF2": [0.0, 0.0, 0.0], "r²SCAN+rVV10": [0.0, 0.0, 0.0], "optB88-vdW": [0.0, 0.0, 0.0], "RPBE": [-22.1, -19.3, -17.3], "range": [22.1, 19.3, 17.3], "range_without_RPBE": [0.0, 0.0, 0.0]}}}, "in_rev-vdW-DF2": {"apart": {"MoH2(EtCp)2*": "Mo to 4 Mo; C to 1 Mo (×3); C to 3 Mo; H to 1 Mo; H to 2 Mo"}, "along_the_path": {"before": {"eV_against_the_top_on_the_structures_mesh": -0.54, "parting_C6–H8_Å": 1.11, "bonded": "Mo to 4 Mo; C to 1 Mo (×3); C to 3 Mo; H to 1 Mo; H to 2 Mo"}, "top": {"eV_against_the_top_on_the_structures_mesh": 0.0, "parting_C6–H8_Å": 1.54, "bonded": "Mo to 3 Mo; C to 1 Mo (×5); H to 2 Mo (×2); C to 2 Mo; H to 1 Mo"}, "after": {"eV_against_the_top_on_the_structures_mesh": -0.51, "parting_C6–H8_Å": 2.44, "bonded": "Mo to 3 Mo; C to 1 Mo (×4); H to 3 Mo; C to 2 Mo; H to 1 Mo; H to 2 Mo"}}, "at_the_top": {"bonds_to_the_slab_Å": {"Mo1–Mo(s)": [2.64, 2.96, 3.01], "C6–Mo(s)": [2.47], "H8–Mo(s)": [1.81, 2.12], "C9–Mo(s)": [2.65], "C10–Mo(s)": [2.3], "C12–Mo(s)": [2.25], "C14–Mo(s)": [2.44, 2.66], "C16–Mo(s)": [2.26], "H34–Mo(s)": [1.97], "H35–Mo(s)": [2.03, 2.12]}, "own_bonds_Å": {"C2–C6": 1.53, "C6–C9": 1.47, "C9–C10": 1.46, "Mo1–C12": 2.37, "C10–C12": 1.5, "Mo1–H13": 1.92, "C12–H13": 1.15, "C12–C14": 1.47, "C9–C16": 1.44, "C14–C16": 1.47, "C18–C22": 1.54, "Mo1–C25": 2.27, "C22–C25": 1.5, "Mo1–C26": 2.3, "C25–C26": 1.44, "Mo1–C28": 2.39, "C26–C28": 1.43, "Mo1–C30": 2.37, "C28–C30": 1.42, "Mo1–C32": 2.31, "C25–C32": 1.44, "C30–C32": 1.42, "Mo1–H34": 1.75, "Mo1–H35": 1.88}, "bader_charge_e": -1.65, "bader_charges_e": {"Mo1": 0.88, "C2": 0.04, "C6": -0.12, "C9": -0.1, "C10": -0.18, "C12": -0.3, "C14": -0.24, "C16": -0.21, "C18": 0.03, "C22": 0.08, "C25": -0.14, "C26": -0.16, "C28": -0.14, "C30": -0.13, "C32": -0.15}, "work_function_eV": {"the_layer_alone": 3.08, "with_it": 2.93}, "wavenumbers_cm-1": "881i 30 52 72 84 91 116 133 143 158 174 186 212 225 237 246 257 271 292 303 330 362 366 428 431 488 538 570 580 589 592 602 642 664 714 730 735 758 761 768 781 783 811 819 844 858 867 878 880 903 912 930 951 968 993 1005 1029 1030 1033 1040 1049 1054 1130 1149 1175 1196 1212 1215 1247 1253 1293 1314 1324 1336 1344 1347 1355 1373 1380 1385 1427 1434 1439 1442 1444 1458 1676 1743 2424 2919 2924 2938 2955 2974 2981 2992 3004 3009 3017 3053 3082 3101 3110 3116 3131", "to_the_nearest_spectators_Å": ["H7–H(l) 1.83", "H5–H(l) 2.11", "H23–H(l) 2.19"], "structure_Å": "Mo1 0.00 0.00 2.15; C2 1.90 -6.63 3.44; H3 1.74 -7.73 3.46; H4 1.73 -6.24 4.46; H5 2.95 -6.45 3.17; C6 0.94 -5.97 2.45; H7 -0.09 -6.17 2.78; H8 1.61 -6.76 1.32; C9 1.17 -4.54 2.19; C10 0.17 -3.48 2.17; H11 -0.70 -3.56 2.83; C12 0.92 -2.18 2.09; H13 0.77 -1.52 3.02; C14 2.34 -2.52 1.91; H15 3.10 -1.86 2.32; C16 2.49 -3.98 2.04; H17 3.39 -4.44 2.45; C18 2.61 1.58 5.78; H19 2.41 2.65 5.62; H20 1.96 1.24 6.60; H21 3.65 1.47 6.10; C22 2.34 0.77 4.50; H23 3.03 1.11 3.70; H24 2.56 -0.29 4.67; C25 0.93 0.92 4.01; C26 0.39 2.00 3.22; H27 0.98 2.78 2.73; C28 -1.03 1.90 3.18; H29 -1.70 2.58 2.67; C30 -1.40 0.74 3.92; H31 -2.41 0.37 4.07; C32 -0.21 0.15 4.45; H33 -0.17 -0.74 5.07; H34 -1.32 -1.11 1.90; H35 1.57 0.24 1.14; Mo(s) -1.58 -1.32 -0.04; Mo(s) 1.23 -1.56 -0.04; Mo(s) 0.34 1.13 -0.20; Mo(s) 0.31 -6.41 0.11; Mo(s) 3.04 -6.67 -0.25; Mo(s) 2.25 -4.14 -0.20; Mo(s) -0.63 -3.85 0.04; Mo(s) 3.10 1.05 -0.08; H(l) -1.63 -5.57 1.99; H(l) 4.34 -7.64 2.13; H(l) 3.51 2.64 2.21"}}, "notes": ["In RPBE the reactant lies above the free molecule at this structure, so barriers and rates from that state mean little there."], "doubts": ["Some of these results are doubtful; see the notes after them."], "notes_on_the_results": {"doubts": ["MoH2(EtCp)2* has a ring that lies on the surface, and holds its Mo by only one carbon, so it's well on the way to splitting.", "MoH2(EtCp)2* on the clean face has a ring that lies on the slab, and holds its Mo by only one carbon, so it's well on the way to splitting.", "On PET-MAD 36 of 112 starts of MoH2(EtCp)2* on the clean face broke up, so it may split as it lands. Its state is only the lowest that stayed whole."]}, "run_times": ["a search for a fragment's layers with the learned potential PET-MAD (158 atoms): 1,638 s on 16 vCPUs (AMD EPYC).", "anneals by molecular dynamics, and relaxations with a learned potential, and not DFT (132 atoms): 91 s on one shared H100.", "relaxations with a learned potential, and not DFT (132 atoms): 2 s on one shared H100.", "rev-vdW-DF2 relaxation of a slab in our DFT code, 5 runs (132 atoms): 108 to 532 s each on 16 vCPUs (AMD EPYC, Intel Xeon).", "rev-vdW-DF2 single point on a slab in our DFT code, with a search for lower electronic states, 2 runs (132 atoms): 95 to 400 s each on 16 vCPUs (AMD EPYC).", "a search for a fragment's poses with the learned potential PET-MAD (135 atoms): 2,221 s on 16 vCPUs (Intel Xeon).", "a search for a step's saddles with the learned potential PET-MAD, 3 runs (135 to 167 atoms): 1,198 to 4,451 s each on 16 vCPUs (Intel Xeon).", "a search for a fragment's poses among spectators with the learned potential PET-MAD (167 atoms): 1,945 s on 16 vCPUs (AMD EPYC).", "rev-vdW-DF2 search for a saddle and its ends in our DFT code, with the learned potential PET-MAD choosing the steps, 2 runs (167 atoms): 3,004 to 5,819 s each on 16 vCPUs (Intel Xeon).", "a run of our DFT code that needed more memory, 2 runs (132 to 167 atoms): 316 to 400 s each on 16 vCPUs (AMD EPYC, Intel Xeon).", "rev-vdW-DF2 single point on a slab in our DFT code, with a search for lower electronic states, 2 runs (132 to 167 atoms): 460 to 557 s each on 32 vCPUs (Intel Xeon).", "r²SCAN+rVV10 single point on a slab in our DFT code, with a search for lower electronic states, 2 runs (132 to 167 atoms): 609 to 733 s each on 16 vCPUs (AMD EPYC, Intel Xeon).", "optB88-vdW single point on a slab in our DFT code, with a search for lower electronic states, 2 runs (132 to 167 atoms): 210 to 213 s each on 16 vCPUs (AMD EPYC, Intel Xeon).", "RPBE single point on a slab in our DFT code, with a search for lower electronic states, 2 runs (132 to 167 atoms): 140 to 167 s each on 16 vCPUs (AMD EPYC, Intel Xeon).", "rev-vdW-DF2 force constants of an adsorbate by finite differences in our DFT code, 6 runs (167 atoms): 1,151 to 5,299 s each on 16 vCPUs (AMD EPYC, Intel Xeon)."]}